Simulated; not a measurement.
{"formula": "Ba2GdInTe5", "space_group": "Cmc2_1", "property": "relaxed structure and ground state", "method": {"name": "r²SCAN+D4", "program": "dft", "in_general": "The crystal is relaxed with density functional theory in a plane-wave PAW code, using r²SCAN+D4, with spin. That is r²SCAN, a meta-GGA functional, with the D4 correction for dispersion forces. DFT starts from a learned potential's guess (PET-MAD or PET-OMat) where that lies near the starting structure, and from the starting structure too where the guess goes far. A few collinear magnetic orders are tried wherever a moment survives, and the relaxation keeps the starting symmetry unless such an order lowers it. All this is at 0 K, for perfectly ordered crystals, without zero-point energy, spin–orbit coupling or a Hubbard U. D4 adds an attraction between pairs of atoms, whose strength goes by their elements, their numbers of neighbours and their estimated charges, and a term for triples. For many elements the pairs' strength can change abruptly with the number of neighbours, which put steps of up to 40 meV per atom in the energies of their measured crystals as we scaled the cells. Such steps turned up with Be, Na, Mg, K, Ca, Cr, Mn, Fe, Co, Ni, Rb, Sr, Tc, Ru, Pd, In, Sn, Cs, Ba, Eu, Re, Os, Tl and Pb, though seldom with some of them. Smaller ones, of up to about 7 meV per atom, also turned up with some of the other elements, most often Mo and W.", "caveats": ["Spin–orbit coupling, which is left out, may narrow this gap. In our tests on 257 tellurides, pooled over methods from PBE and r²SCAN to hybrids and G₀W₀, it took 0.2 eV off the gap in the median, and up to 0.6."]}, "notes": ["The dispersion term of r²SCAN+D4 can change abruptly with an atom's number of neighbours. As we scaled measured crystals' cells, this put steps of up to 8 meV per atom in the energies of some with In, and of up to 10 meV per atom in the energies of some with Ba. We didn't check this crystal or its elements' references for such a step. One could make its cell and energy wrong."], "structure": {"cell": {"a": 4.567, "b": 20.366, "c": 14.242}, "sites": [["Ba", "4a", 0, 0.119, 0], ["Ba", "4a", 0, 0.1297, 0.3653], ["Gd", "4a", 0, 0.2085, 0.6635], ["In", "4a", 0, 0.4433, 0.2483], ["Te", "4a", 0, 0.0484, 0.6318], ["Te", "4a", 0, 0.2923, 0.0189], ["Te", "4a", 0, 0.3103, 0.3177], ["Te", "4a", 0, 0.3562, 0.6804], ["Te", "4a", 0, 0.4961, 0.9195]], "relaxed_in": "r²SCAN+D4", "starting_structure": "a measured one from the Crystallography Open Database", "before_relaxation": {"space_group": "Cmc2_1", "cell": {"a": 4.501, "b": 20.064, "c": 14.078}, "sites": [["Ba", "4a", 0, 0.1191, 0], ["Ba", "4a", 0, 0.1308, 0.3674], ["Gd", "4a", 0, 0.2091, 0.6648], ["In", "4a", 0, 0.4442, 0.2483], ["Te", "4a", 0, 0.0499, 0.631], ["Te", "4a", 0, 0.292, 0.0218], ["Te", "4a", 0, 0.3097, 0.3166], ["Te", "4a", 0, 0.3562, 0.6818], ["Te", "4a", 0, 0.4959, 0.9207]]}}, "values": {"volume_Å3_per_atom": 36.8, "density_g_per_cm3": 5.94, "formation_energy_eV_per_atom": -1.568, "band_gap_eV": 1.09, "least_direct_gap_eV": 1.09, "magnetic_order": "antiferromagnetic", "net_spin_moment_μB_per_formula_unit": 0.0, "largest_atomic_spin_moment_μB": 7.02}, "measured": ["The calculation began from the structure of COD 4330903 (Yin et al., Inorganic Chemistry, 2012, doi:10.1021/ic301655e)."], "notes_on_the_results": {"notes": ["Relaxed Ba₂GdInTe₅: space group Cmc2_1, 18 atoms in the primitive cell, 36.80 Å³ per atom, 5.94 g/cm³", "Neighbours: Ba1 and Ba2 have 8 Te at 3.47 to 4.14 Å [more Te from 4.92 Å]. Gd has 6 Te at 3.02 to 3.29 Å [GdTe₆ octahedron, angles 84 to 96°]. In has 4 Te (1 at 2.73, 2 at 2.83 and 1 at 2.88 Å) [InTe₄, with angles of 97, 105, 108 and 120°]. Te1 has 2 In at 2.83 Å (108° apart), 1 Gd at 3.29 Å and 2 Ba at 3.89 and 4.14 Å. Te2 has 2 Gd at 3.07 Å (96° apart) and 3 Ba at 3.54 Å. Te3 has 1 In at 2.88 Å, 2 Gd at 3.19 Å and 3 Ba (1 at 3.74 and 2 at 3.75 Å). Te4 has 1 Gd at 3.02 Å and 4 Ba (2 at 3.47 and 2 at 3.50 Å). Te5 has 1 In at 2.73 Å and 4 Ba (2 at 3.52 and 2 at 3.58 Å).", "Formation energy: −1.568 eV per atom, from bcc Ba (space group Im-3m), ferromagnetic hcp Gd (space group P6_3/mmc), fcc In (space group Fm-3m, not its usual form) and trigonal Te (space group P3_121).", "Magnetism: antiferromagnetic, with no net moment. Spins are opposed in all of the Gd–Gd pairs at 4.57 Å. The spins form (110) layers 1.9 to 2.6 Å apart, two up and two down. The moments within atomic spheres, whose radii are about 0.4 of each atom's shortest bond and so grow with it, are Gd ±7.02 μB.", "This is the lowest state found from seven collinear starts. On the structure relaxed from parallel spins, rougher runs with fewer k-points give the states these energies in meV per Gd, by the share of Gd–Gd pairs that are opposed: this order (all at 4.57 Å, half at 7.66 Å and half at 10.44 Å), −0.8; none at 4.57 Å, half at 7.66 Å and all at 10.44 Å, −0.3; none at 4.57 Å, all at 7.66 Å and all at 10.44 Å, −0.2; none at 4.57 Å, all at 7.66 Å and none at 10.44 Å, −0.2; parallel, 0. With each relaxed and with the full k-points, this state lies 0.8 meV per Gd below parallel spins. The list leaves out further states, from −0.1 up.", "Band gap (r²SCAN+D4): 1.09 eV, direct. That is in the zone of the magnetic cell, which is twice as large as the crystal's primitive cell and folds its bands. Spin–orbit coupling, which is left out, may narrow this gap. In our tests on 257 tellurides, pooled over methods from PBE and r²SCAN to hybrids and G₀W₀, it took 0.2 eV off the gap in the median, and up to 0.6."]}, "run_times": {"this_calculation": ["The learned potential PET-OMat, first guess at the structure, which DFT may not use (18 atoms): 18 s on 4 vCPUs (AMD EPYC).", "r²SCAN+D4 single point, 8 runs (spin-polarised): from 21 s (18 atoms, 10 k-points, light settings) to 2.1 min (36 atoms, 6 k-points, light settings) on 4 vCPUs (AMD EPYC), summing to 6.8 min.", "r²SCAN+D4 single point, 3 runs (36 atoms, spin-polarised, light settings): from 20 s (12 k-points) to 25 s (10 k-points) on 16 vCPUs, summing to 68 s.", "r²SCAN+D4 relaxation, 4 runs (spin-polarised): from 39 s (18 atoms, 81 k-points, 3 steps) to 3.1 min (18 atoms, 80 k-points, 3 steps) on 16 vCPUs (AMD EPYC), summing to 7.4 min.", "r²SCAN+D4 single point with band energies, 2 runs (36 atoms, 40 k-points, spin-polarised): 3.1 min (bands at 5 k-points) and 3.3 min (bands at 28 k-points) on 16 vCPUs.", "Together these used 4.5 vCPU-hours."]}}